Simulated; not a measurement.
{"formula": "Pb4HgSe5", "space_group": "I4/mmm", "property": "relaxed structure and formation energy", "method": {"name": "r²SCAN+rVV10", "program": "dft"}, "notes": ["A learned potential took the relaxation's first steps, and DFT finished it. No distortion of lower symmetry was looked for, except any that an order of spins or orbitals brings, so the crystal may be unstable against one.", "The values with spin–orbit coupling rest on a further run, with no atom moved. All the others leave it out. In our tests on four compounds of Pb, formation energies lay 0.12 eV per atom below measured enthalpies on average without the coupling, and 0.03 below with it.", "The hull is built from a list of measured and predicted phases of these elements, in the same method. Most of those were relaxed by a learned potential and then loosely by DFT, which in a few left the potential's cell as it was.", "Without spin–orbit coupling, which lowers free atoms of Tl, Pb, Bi and Po, the cohesive energy is too high.", "The states at the Fermi level are averaged over about 0.1 eV.", "A label such as Pb1 counts that element's sites, in the structure's order.", "Our list of phases has no other structure of this formula, so none was compared."], "structure": {"cell": {"a": 4.316, "c": 30.023}, "sites": [["Pb", "4e", 0, 0, 0.1993], ["Pb", "4e", 0, 0, 0.4038], ["Hg", "2a", 0, 0, 0], ["Se", "2b", 0, 0, 0.5], ["Se", "4e", 0, 0, 0.0929], ["Se", "4e", 0, 0, 0.2988]], "relaxed_in": "r²SCAN+rVV10", "before_relaxation": {"source": "a calculated one from the Alexandria database", "space_group": "I4/mmm", "cell": {"a": 4.364, "c": 30.429}, "sites": [["Pb", "4e", 0, 0, 0.1995], ["Pb", "4e", 0, 0, 0.4035], ["Hg", "2a", 0, 0, 0], ["Se", "2b", 0, 0, 0.5], ["Se", "4e", 0, 0, 0.094], ["Se", "4e", 0, 0, 0.2992]]}}, "values": {"formation_energy_eV_per_atom": -0.542, "energy_above_hull_meV_per_atom": 44, "cohesive_energy_eV_per_atom": 3.21, "band_gap_eV": 0.0, "states_at_fermi_level_per_eV_per_atom": 0.03, "unenhanced_sommerfeld_coefficient_mJ_per_K2_per_mol_of_atoms": 0.08, "density_g_per_cm3": 8.46, "volume_Å3_per_atom": 27.97, "magnetic_order": "none", "formation_energy_with_spin_orbit_eV_per_atom": -0.459, "band_gap_with_spin_orbit_eV": 0.0, "states_at_fermi_level_with_spin_orbit_per_eV_per_atom": 0.04, "dimensions_of_bonding": 3, "is_polar": false, "nearest_neighbours_Å": {"Hg–Se": 2.79, "Pb–Se": 2.89}, "neighbours": {"Pb1": "6 Se (1 at 2.99, 4 at 3.05 and 1 at 3.20 Å) [PbSe₆ octahedron]", "Pb2": "6 Se (1 at 2.89, 4 at 3.05 and 1 at 3.15 Å) [PbSe₆ octahedron]", "Hg": "6 Se (2 at 2.79 and 4 at 3.05 Å) [HgSe₆ octahedron]", "Se1": "2 Pb at 2.89 Å and 4 Hg at 3.05 Å", "Se2": "1 Hg at 2.79 Å and 5 Pb (4 at 3.05 and 1 at 3.20 Å)", "Se3": "6 Pb (1 at 2.99, 4 at 3.05 and 1 at 3.15 Å)"}, "lowest_mixture_of_other_formulas": [{"formula": "PbSe", "space_group": "Fm-3m", "share_of_atoms": 0.8, "formation_energy_eV_per_atom": -0.669, "structure_is_from": "the Materials Project"}, {"formula": "HgSe", "space_group": "P3_221", "share_of_atoms": 0.2, "formation_energy_eV_per_atom": -0.254, "structure_is_from": "the Materials Project"}], "energy_above_that_mixture_meV_per_atom": 44}, "notes_on_the_results": {"notes": ["Through its 6 Se, Pb1 shares edges with 12 Pb, and corners with 5 Pb (Pb–Se–Pb 178 to 180°) and 1 Hg. Through its 6 Se, Pb2 shares edges with 8 Pb and 4 Hg, and corners with 6 Pb (Pb–Se–Pb 176 to 180°). Through its 6 Se, Hg shares edges with 8 Pb and 4 Hg, and corners with 2 Pb and 4 Hg (Hg–Se–Hg 180°).", "The formation energy is relative to fcc Pb, solid Hg and trigonal Se.", "The HgSe in the mixture lies 24 meV per atom below its usual form, which is in space group F-43m (COD 9000047).", "No lower state came from starting with parallel spins.", "It has no gap, as the valence and conduction bands overlap, by at least 0.23 eV.", "With spin–orbit coupling it has no gap, as the valence and conduction bands overlap by at least 0.25 eV. Without it there is none, as they overlap by at least 0.23 eV. The two overlaps come from different k-points, so a change in them needn't all be the coupling's."], "on_the_method": {"known_error": "On compounds with a large volume per atom in our tests, it missed measured formation enthalpies by 0.06 eV per atom and volumes by 1.7% on average. Its competing phases and elements may have used any of our builds. Put on one zero, their energies agreed within 0.13 meV per atom in nine of ten, but about one magnetic run in fifty ended in another state."}}, "run_times": {"relaxation_and_ground_state": ["The learned potential PET-MAD, first guess at the structure, which DFT may not use (10 atoms): 8 s on 4 vCPUs (AMD EPYC).", "r²SCAN+rVV10 single point, 5 runs (10 atoms): from 9 s (128 k-points, light settings) to 29 s (200 k-points) on 4 vCPUs (Intel Xeon), summing to 72 s.", "r²SCAN+rVV10 relaxation, 2 runs (10 atoms): 9 s (81 k-points, 7 steps) and 13 s (324 k-points, 4 steps) on 16 vCPUs (Intel Xeon).", "r²SCAN+rVV10 single point with band energies, 3 runs (10 atoms, 243 k-points): from 12 s (bands at 91 k-points) to 23 s (bands at 26 k-points) on 16 vCPUs (Intel Xeon), summing to 49 s.", "r²SCAN+rVV10 single point with density of states (10 atoms, 81 k-points, 648-point k-mesh for the density of states): 14 s on 16 vCPUs (Intel Xeon).", "r²SCAN+rVV10+SOC single point with density of states (10 atoms, 81 k-points, 648-point k-mesh for the density of states): 2.5 min on 16 vCPUs (Intel Xeon).", "r²SCAN+rVV10+SOC single point with band energies (10 atoms, 81 k-points, bands at 9 k-points): 15 s on 16 vCPUs (Intel Xeon).", "Together these used 71 vCPU-minutes."]}}